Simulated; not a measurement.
{"reaction": "[Cu(N₂H₄)(H₂O)₅]²⁺ + e⁻ ⇌ [Cu(N₂H₄)(H₂O)₃]⁺ + 2 H₂O", "what": "Reduction of Cu(II) with 1 × hydrazine, at a net charge of +2, to Cu(I), with no proton", "ligand": {"name": "hydrazine", "as_a_neutral_molecule": "N₂H₄", "SMILES_without_its_movable_protons,_and_with_its_donors_numbered": "[NH2:1][NH2:2]"}, "about": "An equilibrium in water at 25 °C and infinite dilution, of the sort that decides what wet etches, cleans and polishes dissolve and keep in solution. A complex here has one central atom, and is given in its lowest form found, with whatever number of bound waters that has. Ions and ligands are crossed to fill series, so many of these species would really precipitate, polymerise or react further, or form too slowly to be seen, and none of that is considered.", "series": ["Reduction of M(II) with 1 × hydrazine, at a net charge of +2, to M(I), with no proton", "Reduction of Cu(II) with 1 × L, at a net charge of +2, to Cu(I), with no proton", "Reduction of Cu(II) with n × hydrazine, at a net charge of +2, to Cu(I), with no proton", "Reduction of Cu(II) with 1 × hydrazine, at a net charge of q, to Cu(I), with no proton"], "method": {"solvent": "There are two models of the water, both inside a continuum. The fuller one gives each solute 12 explicit outer waters, beyond any that are bound to its centre. The other has no outer waters. The continuum has no hydrogen bonds, and hydrates small or highly charged ions too weakly, so without outer waters a reaction that neutralises charge is often too favourable by many powers of ten.", "structures": "The learned potential OrbMol-v2, with a cheap continuum and corrections from DFT, searched the number of bound waters, the donors, the protons' places, the shape and the conformation. The lowest forms were then relaxed in B3LYP-D4 by PySCF, in C-PCM water with SMD's radii, with def2-SVP on H to F, def2-TZVP on heavier atoms (less the main groups' f functions), and diffuse functions on N, chalcogens and halogens. They were ranked by their free energy in ωB97M-V, the main method, less 8 kJ/mol for each bound water, which is our estimate of its gain from outer waters. The lowest was given outer waters, as were any close second and any likely form with one or two more bound waters, which may last only among outer ones. The lowest of those was then taken, by that method and the potential's vibrations, or by DFT's own where those were in doubt. It's used in every method. The model with no outer waters uses the form from which that cluster was begun, which needn't be its own lowest. Except under its clusters, a species is described below as it is with no outer waters.", "outer_waters": "The learned potential searched about 250 arrangements of the outer waters on that form, and B3LYP-D4 relaxed the whole of the likeliest cluster in which the solute keeps its protons and ligands. Its vibrations are from one-sided differences of DFT's forces, less the potential's estimate of their anharmonic error. A solute X has the chemical potential of X(H₂O)₁₂, less that of (H₂O)₁₂ at a twelfth of the liquid's concentration. One minimum so stands for the liquid's many arrangements. Bound waters may come off as it relaxes, which leaves more than 12 outer ones, and those further ones are subtracted at water's own chemical potential. The solute's conformation isn't searched again among the waters, so it may keep an inner hydrogen bond that they would really open. A free ligand, or an ion with only water's ligands, usually has the mean of two or three independent searches. Any CCSD(T) value with outer waters is ωB97M-V's, plus what CCSD(T) changes in the reaction without them, in which each proton is for this counted as H₃O⁺ less H₂O. There is none if a species has another form among the waters.", "free_energies": "All methods share the terms for nuclear motion: a rigid rotor with B3LYP-D4's unscaled harmonic vibrations, from differences of its forces, with Grimme's free-rotor entropy for modes under about 100 cm⁻¹. Small imaginary wavenumbers, which waters' nearly free turns often give, count as real. The terms include the spin's multiplicity and the symmetry number, which for a complex and its clusters is that of its donors on the nearest ideal polyhedron, halved if it's chiral and its ligand isn't. A linear complex has the whole molecule's, if that is larger. Other forms, conformers and orbital degeneracy aren't counted. Solutes are at 1 mol/L, and water is the pure liquid.", "energies": "Final energies are single points by PySCF, in the def2-TZVPD basis with density fitting, in SMD's continuum of water at 25 °C, with SMD18's radii for Br and I and at least 2 Å for each metal. Elements past Kr have def2's scalar-relativistic core potentials, and there is no other relativity, no spin–orbit coupling and no counterpoise correction. The second continuum is C-PCM, with 1.2 times the van der Waals radii (1.32 Å for H, and at least 2.4 Å for metals) and no surface tensions. The values in a vacuum are on the same structures. There most ions with two or more negative charges don't bind their last electrons, which only the basis holds in. Open shells are unrestricted. Several fillings of the centre's open shell were tried where its levels lie close.", "water": "With outer waters, a water molecule's chemical potential is the step from (H₂O)₁₂ to (H₂O)₁₃, by the means of about 16 searches of each. Without them, it's that of one molecule in the continuum, at 55.34 mol/L.", "protons": "With outer waters, the proton's chemical potential is calculated, as the step from (H₂O)₁₂ to H⁺(H₂O)₁₂. Without them it isn't calculated: its hydration free energy is −1112.5 kJ/mol, which Tissandier and colleagues derived from measurements (as given by Kelly, Cramer and Truhlar, J. Phys. Chem. B 111, 408).", "electrons": "The electron is at the standard hydrogen electrode, with H₂ gas at 1 bar calculated in the same method.", "properties": "Charges, spins and Wiberg's bond orders are of ωB97M-V's orbitals in SMD, in intrinsic atomic orbitals that are built on the free atoms' Hartree–Fock orbitals. The frontier levels are that calculation's too, where the lowest empty one is often a diffuse state, and the dipole is about the centre of mass.", "tests": "Of 464 species that were searched again with twice the starts, 13 came out over 14 kJ/mol lower with outer waters, which is 2.5 powers of ten in a constant, and 13 as much higher. The largest fall was 25 kJ/mol. Of 925 searches of outer waters on ions that had several, 1 ended over 25 kJ/mol above their middle one, or the lower of two. Such a stray is left out, but wouldn't be noticed in a complex with a ligand, which nearly always has only one. In 189 reactions with no outer waters, ωB97M-V/def2-QZVPPD was 2.9 kJ/mol from the main method on average (4.2% of their free energies' mean size). In 189 reactions with no outer waters, ωB97M-V by Psi4 was 0.9 kJ/mol from the main method on average (1.3% of their free energies' mean size).", "runs": "The runs below include those on rival forms, whose warnings needn't apply to the forms that are used."}, "results": [{"model": "with 12 outer waters", "equation": "[Cu(N₂H₄)(H₂O)₅]²⁺ + e⁻ ⇌ [Cu(N₂H₄)(H₂O)₃]⁺ + 2 H₂O", "known_error": "Against 76 potentials that were measured, or follow from measured constants, ωB97M-V's values with 12 outer waters were 0.20 V off on average (34% of their mean size), with a mean error of +0.12. The other methods' average misses were: PBE0-D3(BJ) 0.19, r²SCAN-D4 0.31, CCSD(T) 0.08 (on 12). Between like-charged cases that differ only in the ion or the ligand, the 104 changes were off by 35% of their measured mean size, and 96% of the 83 of 0.2 V or more had the right sign. Within one oxidation state, the 46 changes were off by 14% of their measured mean size, and 100% of the 35 of 0.2 V or more had the right sign. The check of ωB97M-V, whose marks were 0.3 V, 50% and 85%, was passed. For the 13 with this case's charges, the mean error was +0.08, with a standard deviation of 0.17. For the 12 with this ion, the mean error was −0.09, with a standard deviation of 0.09. Too few have this ligand to give an error for those.", "scatter": "Independent searches of one solute's outer waters scatter by about 6 kJ/mol, which here is a standard deviation of about 0.08 in the value.", "standard potential against the hydrogen electrode, in V": {"ωB97M-V": 0.28, "PBE0-D3(BJ)": 0.36, "r²SCAN-D4": 0.1}, "agreement": "The 3 methods agree in sign, and span 0.26, or 93% of ωB97M-V's value. They share the structures and the model of the water, whose errors aren't in that spread."}, {"model": "with no outer waters", "equation": "[Cu(N₂H₄)(H₂O)₅]²⁺ + e⁻ ⇌ [Cu(N₂H₄)(H₂O)₂]⁺ + 3 H₂O", "known_error": "Against 76 potentials that were measured, or follow from measured constants, ωB97M-V's values with no outer waters were 0.47 V off on average (83% of their mean size), with a mean error of +0.43. The other methods' average misses were: PBE0-D3(BJ) 0.36, r²SCAN-D4 0.27, LC-ωPBE-D3(BJ) 0.44, CCSD(T) 0.29 (on 12). Between like-charged cases that differ only in the ion or the ligand, the 104 changes were off by 29% of their measured mean size, and 99% of the 83 of 0.2 V or more had the right sign. Within one oxidation state, the 46 changes were off by 18% of their measured mean size, and 100% of the 35 of 0.2 V or more had the right sign. The check of ωB97M-V, whose marks were 0.3 V, 50% and 85%, was missed. For the 13 with this case's charges, the mean error was +0.54, with a standard deviation of 0.17. For the 12 with this ion, the mean error was +0.38, with a standard deviation of 0.18. Too few have this ligand to give an error for those.", "standard potential against the hydrogen electrode, in V": {"ωB97M-V": 0.66, "PBE0-D3(BJ)": 0.48, "r²SCAN-D4": 0.23, "LC-ωPBE-D3(BJ)": 0.72}, "agreement": "The 4 methods agree in sign, and span 0.49, or 74% of ωB97M-V's value. They share the structures and the model of the water, whose errors aren't in that spread.", "in_another_continuum": {"ωB97M-V in C-PCM": 0.74}}], "free_energy's_parts_kJ_per_mol, with H₂ as the reductant": {"ωB97M-V energy in a vacuum": 656.2, "ωB97M-V SMD solvation": 497.7, "the protons' cited hydration": -1112.5, "B3LYP-D4 nuclear motion, with spin and symmetry": -105.5, "total with no outer waters": -64.1, "ωB97M-V change to the model with outer waters": 36.8, "total with 12 outer waters": -27.3}, "species": [{"species": "[Cu(N₂H₄)(H₂O)₅]²⁺", "spin": "doublet", "spins_tried": ["doublet"], "ωB97M-V_⟨S²⟩": 0.752, "coordination_number": 6, "shape": "octahedral", "opposite_each_other": ["H₂O and H₂O", "H₂O and H₂O", "H₂O and amine N of N₂H₄"], "bonds_to_the_centre": [{"donor": "amine N of N₂H₄", "B3LYP-D4_lengths_Å": [2.013], "ωB97M-V_bond_orders": [0.28]}, {"donor": "H₂O", "B3LYP-D4_lengths_Å": [2.023, 2.072, 2.076, 2.331, 2.34], "ωB97M-V_bond_orders": [0.17, 0.17, 0.15, 0.07, 0.07]}], "ωB97M-V_charges_e": {"Cu": 1.43, "N₂H₄": 0.25, "H₂O, on average": 0.06}, "ωB97M-V_spin_on_the_centre": 0.76, "most_positive_proton": {"on": "O", "ωB97M-V_charge_e": 0.441, "B3LYP-D4_bond_length_Å": 0.972}, "ωB97M-V_levels_eV": {"highest filled": -10.347, "lowest empty": -0.867}, "ωB97M-V_dipole_D": 2.6, "ωB97M-V_SMD_solvation_energy_kJ_per_mol": -868.7, "B3LYP-D4_zero_point_energy_kJ_per_mol": 468.9, "symmetry_number": 4, "searched": {"relaxations by the learned potential": 176, "constitutions ranked by DFT": 14, "forms that DFT began to relax": 9}, "other_forms": [{"form": "[Cu(N₂H₄)(H₂O)₄]²⁺", "spin": "doublet", "shape": "square pyramidal", "donors": {"amine N of N₂H₄": 1, "H₂O": 4}, "free_energy_above_it_with_no_outer_waters_kJ_per_mol": {"ωB97M-V": 3.4, "PBE0-D3(BJ)": 0.3, "r²SCAN-D4": 3.0, "LC-ωPBE-D3(BJ)": -2.6}}, {"form": "[Cu(N₂H₄)(H₂O)₃]²⁺", "spin": "doublet", "shape": "square planar", "donors": {"amine N of N₂H₄": 1, "H₂O": 3}, "free_energy_above_it_with_no_outer_waters_kJ_per_mol": {"ωB97M-V": 22.2, "PBE0-D3(BJ)": 16.1, "r²SCAN-D4": 21.3, "LC-ωPBE-D3(BJ)": 12.0}}], "B3LYP-D4_harmonic_wavenumbers_cm⁻¹": "42 52 70 74 81 88 91 100 109 132 146 148 156 162 204 206 241 282 290 299 306 354 368 383 397 428 450 490 502 608 625 652 659 904 971 1098 1142 1250 1410 1574 1576 1578 1578 1582 1598 1607 3260 3435 3469 3520 3558 3739 3741 3761 3764 3783 3812 3814 3839 3841", "B3LYP-D4_atoms_Å": "Cu 0.000 0.000 0.000; N 1.098 1.487 -0.797; N 2.271 0.969 -1.440; H 0.515 1.936 -1.510; H 1.322 2.203 -0.095; H 2.697 1.695 -2.023; H 2.943 0.725 -0.708; O 0.753 -1.237 -1.482; O 1.863 -0.538 1.308; O -1.115 -1.534 0.703; O -1.880 0.675 -1.201; O -0.688 1.159 1.579; H -1.308 -1.466 1.653; H 1.686 -0.502 2.261; H -2.534 -0.035 -1.298; H 0.001 1.682 2.024; H 1.458 -0.635 -1.846; H -1.362 1.803 1.305; H 2.188 -1.439 1.154; H -0.699 -2.405 0.581; H 0.122 -1.393 -2.205; H -1.705 0.974 -2.108", "forms_compared_with_outer_waters": {"about": "Each is from its own search, and as DFT left it. Their free energies are by ωB97M-V and the learned potential's vibrations, and are unsure by about 10 kJ/mol. ", "forms": [{"form": "[Cu(N₂H₄)(H₂O)₅]²⁺", "spin": "doublet", "shape": "octahedral", "donors": {"amine N of N₂H₄": 1, "H₂O": 5}, "free_energy_kJ_per_mol": 0}, {"form": "[Cu(N₂H₄)(H₂O)₄]²⁺", "spin": "doublet", "shape": "square pyramidal", "donors": {"amine N of N₂H₄": 1, "H₂O": 4}, "free_energy_kJ_per_mol": 13}]}, "its_clusters_with_outer_waters": [{"hydrogen_bonds_given_to_the_outer_waters": 9, "hydrogen_bonds_taken_from_them": 4, "ωB97M-V_charge_on_them_e": 0.45, "B3LYP-D4_bonds_to_the_centre_Å": {"amine N of N₂H₄": [2.029], "H₂O": [2.011, 2.034, 2.053, 2.384, 2.535]}, "ωB97M-V_chemical_potential_less_that_with_no_outer_waters_kJ_per_mol": -21.4}], "the_first_cluster's_B3LYP-D4_atoms_Å": "Cu 0.000 0.000 0.000; N 1.048 1.555 -0.774; N 1.941 1.166 -1.828; H 0.341 2.178 -1.171; H 1.537 2.076 -0.036; H 2.236 1.994 -2.353; H 2.778 0.774 -1.391; O 0.521 -1.087 -1.661; O 1.955 -0.779 1.120; O -1.143 -1.521 0.650; O -1.902 1.043 -1.313; O -0.599 1.120 1.589; H -1.257 -1.522 1.643; H 1.751 -0.994 2.058; H -2.579 0.338 -1.336; H 0.137 1.445 2.168; H 0.984 -0.405 -2.208; H -1.096 1.922 1.281; H 2.219 -1.614 0.678; H -0.795 -2.435 0.421; H -0.245 -1.478 -2.175; H -1.627 1.216 -2.248; O 2.233 -2.931 -0.586; H 2.972 -3.280 -1.105; H 1.734 -2.321 -1.178; O 1.222 -0.818 3.788; H 1.337 0.162 3.786; H 1.757 -1.154 4.522; O -1.264 -4.909 -2.315; H -2.078 -5.438 -2.301; H -0.630 -5.437 -2.827; O -1.339 -1.640 3.308; H -1.963 -1.000 3.682; H -0.445 -1.325 3.588; O -1.985 3.100 0.403; H -2.872 3.285 0.747; H -2.110 2.424 -0.312; O -0.918 -0.787 -5.132; H -1.586 -0.882 -5.827; H -1.217 -1.377 -4.398; O 1.463 1.838 3.196; H 1.467 2.648 3.727; H 2.251 1.878 2.596; O 3.374 1.523 1.302; H 3.025 0.604 1.182; H 4.303 1.422 1.554; O -3.317 -1.316 -1.010; H -4.187 -1.629 -0.722; H -2.693 -1.468 -0.261; O -0.233 -3.963 0.133; H -0.622 -4.332 -0.690; H 0.706 -3.788 -0.095; O -1.544 -2.216 -2.899; H -2.299 -1.949 -2.324; H -1.456 -3.189 -2.781; O -0.974 1.607 -3.809; H -0.966 0.779 -4.353; H -1.534 2.226 -4.300"}, {"species": "[Cu(N₂H₄)(H₂O)₂]⁺", "spin": "singlet", "coordination_number": 3, "shape": "T-shaped", "opposite_each_other": ["H₂O and amine N of N₂H₄"], "bonds_to_the_centre": [{"donor": "amine N of N₂H₄", "B3LYP-D4_lengths_Å": [1.953], "ωB97M-V_bond_orders": [0.26]}, {"donor": "H₂O", "B3LYP-D4_lengths_Å": [1.944, 2.518], "ωB97M-V_bond_orders": [0.19, 0.04]}], "ωB97M-V_charges_e": {"Cu": 0.73, "N₂H₄": 0.21, "H₂O, on average": 0.03}, "most_positive_proton": {"on": "O", "ωB97M-V_charge_e": 0.445, "B3LYP-D4_bond_length_Å": 0.972}, "ωB97M-V_levels_eV": {"highest filled": -9.005, "lowest empty": 0.537}, "ωB97M-V_dipole_D": 3.74, "ωB97M-V_SMD_solvation_energy_kJ_per_mol": -278.6, "B3LYP-D4_zero_point_energy_kJ_per_mol": 276.6, "symmetry_number": 1, "searched": {"relaxations by the learned potential": 176, "constitutions ranked by DFT": 8, "forms that DFT began to relax": 9}, "other_forms": [{"form": "[Cu(N₂H₄)(H₂O)]⁺", "spin": "singlet", "shape": "linear", "donors": {"amine N of N₂H₄": 1, "H₂O": 1}, "free_energy_above_it_with_no_outer_waters_kJ_per_mol": {"ωB97M-V": -6.9, "PBE0-D3(BJ)": -5.3, "r²SCAN-D4": -1.0, "LC-ωPBE-D3(BJ)": -8.5}}], "B3LYP-D4_harmonic_wavenumbers_cm⁻¹": "59 79 88 94 138 185 250 257 310 376 432 455 481 616 630 800 978 1088 1148 1285 1402 1582 1599 1607 1621 3368 3439 3464 3506 3552 3741 3808 3814", "B3LYP-D4_atoms_Å": "Cu 0.000 0.000 0.000; N 1.612 -0.664 0.880; N 2.622 -1.054 -0.077; H 1.442 -1.406 1.569; H 1.989 0.129 1.410; H 2.292 -1.903 -0.542; H 3.483 -1.304 0.420; O -1.723 0.531 -0.726; O 1.565 0.909 -1.751; H 1.371 0.556 -2.632; H -2.470 0.541 -0.105; H 2.196 0.263 -1.349; H -1.738 1.396 -1.171", "forms_compared_with_outer_waters": {"about": "Each is from its own search, and as DFT left it. Their free energies are by ωB97M-V and the learned potential's vibrations, and are unsure by about 10 kJ/mol. ", "forms": [{"form": "[Cu(N₂H₄)(H₂O)₃]⁺", "spin": "singlet", "shape": "tetrahedral", "donors": {"amine N of N₂H₄": 1, "H₂O": 3}, "free_energy_kJ_per_mol": 0}, {"form": "[Cu(N₂H₄)(H₂O)₂]⁺", "spin": "singlet", "shape": "T-shaped", "donors": {"amine N of N₂H₄": 1, "H₂O": 2}, "free_energy_kJ_per_mol": 5}]}, "its_clusters_with_outer_waters": [{"its_form_in_this_cluster": {"form": "[Cu(N₂H₄)(H₂O)₃]⁺", "spin": "singlet", "shape": "tetrahedral", "donors": {"amine N of N₂H₄": 1, "H₂O": 3}}, "hydrogen_bonds_given_to_the_outer_waters": 8, "hydrogen_bonds_taken_from_them": 4, "ωB97M-V_charge_on_them_e": 0.15, "B3LYP-D4_bonds_to_the_centre_Å": {"amine N of N₂H₄": [1.994], "H₂O": [2.076, 2.288, 2.389]}, "ωB97M-V_chemical_potential_less_that_with_no_outer_waters_kJ_per_mol": -18.8}], "the_first_cluster's_B3LYP-D4_atoms_Å": "Cu 0.000 0.000 0.000; N -1.531 0.568 -1.144; N -1.383 0.318 -2.559; H -2.395 0.143 -0.792; H -1.647 1.583 -1.027; H -2.248 0.574 -3.046; H -1.256 -0.694 -2.685; O 0.657 -0.105 1.967; O 2.048 0.508 -0.885; O 0.196 -2.374 -0.188; H 1.570 -0.470 2.102; H 0.652 0.810 2.354; H 1.795 0.871 -1.767; H 2.277 1.289 -0.329; H -0.161 -2.623 0.684; H 1.174 -2.462 -0.148; O 3.129 -1.173 2.279; H 3.193 -1.582 1.383; H 3.116 -1.918 2.900; O 2.927 -1.975 -0.317; H 2.737 -1.062 -0.652; H 3.598 -2.355 -0.903; O 0.940 1.581 -3.135; H 1.208 1.494 -4.061; H 0.044 1.116 -3.041; O 0.895 3.824 -1.504; H 1.433 3.520 -0.738; H 0.955 3.087 -2.155; O 2.303 2.776 0.665; H 3.125 3.171 0.993; H 1.691 2.723 1.443; O -1.059 -2.717 -2.603; H -0.407 -3.079 -3.222; H -0.590 -2.674 -1.737; O -1.270 -1.970 2.323; H -0.543 -1.304 2.397; H -1.347 -2.377 3.199; O -2.072 2.593 1.854; H -1.979 2.936 0.935; H -2.421 1.677 1.762; O 0.497 2.462 2.677; H 0.598 2.791 3.600; H -0.459 2.569 2.426; O -3.134 0.005 1.630; H -2.539 -0.728 1.912; H -3.922 -0.083 2.187; O -1.672 3.524 -0.715; H -2.223 4.207 -1.123; H -0.737 3.711 -1.002; O 0.888 3.357 5.262; H 0.616 4.280 5.386; H 0.368 2.862 5.915"}], "run_times": ["a search by a learned potential (OrbMol-v2, with a cheap continuum), with single points and forces by B3LYP-D4 in C-PCM water in PySCF, 2 runs (16 to 22 atoms): 172 to 487 s each on 8 vCPUs (AMD EPYC, Intel Xeon).", "relaxation of the likeliest forms by B3LYP-D4 in C-PCM water, in PySCF, 2 runs (16 to 22 atoms): 656 to 1,005 s each on 8 vCPUs (Intel Xeon).", "a search by a learned potential (OrbMol-v2, with a cheap continuum), with single points by B3LYP-D4 in C-PCM water in PySCF (3 atoms): 18 s on 8 vCPUs (AMD EPYC).", "relaxation of the likeliest forms by B3LYP-D4 in C-PCM water, in PySCF (3 atoms): 17 s on 4 vCPUs (AMD EPYC).", "vibrations by B3LYP-D4 in C-PCM water, in PySCF, 4 runs (2 to 13 atoms): 5 to 224 s each on 4 vCPUs (AMD EPYC).", "def2-TZVPD single points in PySCF, in four functionals in SMD water, and in ωB97M-V also in C-PCM and a vacuum, 10 runs (2 to 22 atoms): 5 to 631 s each on 4 vCPUs (AMD EPYC).", "vibrations by B3LYP-D4 in C-PCM water, in PySCF, 3 runs (16 to 22 atoms): 158 to 455 s each on 16 vCPUs (AMD EPYC).", "a search of outer waters by a learned potential (OrbMol-v2, with a cheap continuum), 5 runs (46 to 58 atoms): 583 to 1,656 s each on 32 vCPUs (AMD EPYC, Intel Xeon).", "relaxation with outer waters by B3LYP-D4 in C-PCM water, in PySCF, 5 runs (46 to 58 atoms): 589 to 1,572 s each on 16 vCPUs (AMD EPYC, Intel Xeon).", "def2-TZVPD single points in PySCF, in three functionals in SMD water (58 atoms): 1,003 s on 32 vCPUs (AMD EPYC).", "def2-TZVPD single points in PySCF, in three functionals in SMD water, 4 runs (46 to 55 atoms): 671 to 1,661 s each on 16 vCPUs (AMD EPYC, Intel Xeon).", "vibrations with outer waters by B3LYP-D4 in C-PCM water, in PySCF, 6 runs (52 to 58 atoms): 1,374 to 2,000 s each on 32 vCPUs (AMD EPYC, Intel Xeon).", "a search for forms with more bound waters by a learned potential (OrbMol-v2, with a cheap continuum), with single points by B3LYP-D4 in C-PCM water in PySCF (16 atoms): 44 s on 8 vCPUs (AMD EPYC).", "relaxation by B3LYP-D4 in C-PCM water, in PySCF (2 atoms): 17 s on 4 vCPUs (AMD EPYC)."]}